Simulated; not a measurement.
{"title": "H₂(g) → H* + H*, at the two atoms of one dimer (bare As and bare As) on GaAs(001)-c(4×4)β", "sort": "dissociative adsorption", "process": "epitaxy on GaAs from the vapour, or its doping, pretreatment or contamination", "equation": "H₂(g) → H* + H*", "surface": "GaAs(001)-c(4×4)β: blocks of three As dimers on a whole layer of As. It is clean. The site is the two atoms of one dimer (As and As), which are bare. That dimer is the middle one of its block. In the equation, * marks a group on the surface.", "molecules": ["hydrogen"], "series": [{"series": "dissociative adsorption, as the reaction changes (crystal: GaAs; face: (001)-c(4×4)β; cover of the other sites: none; at the two atoms of one dimer (bare As and bare As))", "what_changes": "the reaction", "here": "H₂(g) → H* + H*"}, {"series": "dissociative adsorption, as the crystal changes (reaction: H₂(g) → H* + H*; face: (001)-c(4×4)β; cover of the other sites: none; at the two atoms of one dimer (bare As and bare As))", "what_changes": "the crystal", "here": "GaAs"}, {"series": "dissociative adsorption, as the face changes (reaction: H₂(g) → H* + H*; crystal: GaAs; cover of the other sites: none)", "what_changes": "the face", "here": "(001)-c(4×4)β, at the two atoms of one dimer (bare As and bare As)"}], "method": {"slab": "The slab has 8 atomic layers, and was built at the bulk's r²SCAN+rVV10 lattice constants. Its lowest two layers are held, as is the underside's ending of H on three dangling bonds in four. The top's reconstruction and cover were chosen, and weren't tested against others. For this record DFT relaxed all but the 28 held atoms of the slab's 74 (Ga₂₄As₃₈H₁₂), in a periodic cell of 11.30 by 11.30 Å at 90° (1.28 nm²) that is 27.5 Å high.", "dft": "Plane-wave PAW DFT in our DFT code, with a cutoff of 510 eV (around which the plane waves fade out), a 2×2 mesh of k-points shifted from Γ by 0.5 and 0.5 of a step, Gaussian smearing of 0.02 eV and a dipole correction. Each gas is one molecule in a box, at the same cutoff. Structures were converged on r²SCAN+rVV10's own forces, to 0.03 eV/Å unless a doubt says otherwise, by our optimiser, in which a learned potential only chooses the next point. Each energy is then a single point with a search for lower electronic states, magnetic ones included. The values in HSE06-D3(BJ), rev-vdW-DF2 and RPBE are such single points on r²SCAN+rVV10's structures, and not those methods' own minima or saddles. RPBE has no dispersion term, so can put a state that dispersion binds, as it does a large adsorbed molecule, far too high.", "search": "Paths were searched with the potential PET-MAD (PET-MAD-S 1.6, learned from r²SCAN without spin), with D3(BJ) added. From 2 choices of reacting atoms it relaxed 96 poses with the bonds half made, tried to climb from 4 of them to saddles, and drove the bonds from 10 other starts, and found 13 paths, repeats included. One of the lowest paths was then tried in DFT. Each saddle has a negative curvature in DFT, and was followed down on both sides. A lower path, or another reaction altogether, may exist. Any barrier between the gas and the path's start wasn't searched for in DFT.", "zero_point_terms": "They are harmonic, from the vibrations of 8 atoms at and around the reacting bonds, with all the others held. Each is for r²SCAN+rVV10's own states, and needn't suit a method whose value is between others.", "warnings": "The optimiser's points go through the program's interface for dynamics, which can warn of a trajectory's energy whenever the search jumps to an unrelated structure. A real change of electronic state at a given structure shows against its single point, and is then listed as a doubt."}, "known_errors": ["This sort of step missed our check against measurements. Against 3 measured activation energies of hydrides' and HCl's sticking on Si(001) and Ge(001), with zero-point terms added and the lowest of our mechanisms for each, r²SCAN+rVV10 was off by 0.33 eV on average (98% of their mean size), and too low in each. On the same structures the error was 0.26 eV (77%) in HSE06-D3(BJ), 0.21 eV (62%) in rev-vdW-DF2, 0.19 eV (57%) in RPBE. An apparent activation energy of sticking is only a rough measure of the saddle's energy from the gas.", "In 94 random steps of this kind, a second search with two to four times the tries found a path more than 0.1 eV lower, or one with no barrier, in 6, where barriers averaged 1.0 eV. Six slower ones hadn't ended, and neither search can find a mechanism that wasn't among its routes.", "On our structures, mostly of non-metals, VASP's single points repeated 133 of r²SCAN+rVV10's barriers to 0.008 eV on average (1% of their mean size), and 159 reaction energies to 0.012 eV (1%). A finer k-mesh moved such values by under 0.01 eV on average (under 1%), and by 0.17 eV at most.", "Energies are electronic ones, extrapolated to no smearing, with no zero-point, thermal or entropy terms and no spin–orbit coupling. They hold for this slab and coverage, and the slab's size wasn't varied for this case."], "doubts": ["Some of these results are doubtful; see the notes after them."], "reacting_bonds": {"site_and_mechanism": "H goes to a surface As atom and H to the other", "bonds_to_form": ["H75–As6", "H76–As4"], "bonds_to_break": ["H75–H76"], "bonds_free_to_break_or_stay": ["As4–As6"]}, "outcome": "One saddle was found on the path.", "values": [{"quantity": "barrier", "definition": "The energy of the saddle less that of the path's start.", "eV": {"r²SCAN+rVV10": 2.12, "HSE06-D3(BJ)": 2.18, "rev-vdW-DF2": 2.09, "RPBE": 2.22}, "agreement": "The slab's 3 methods with dispersion span 0.09 eV, or 4% of r²SCAN+rVV10's value.", "zero_point_term_to_add_eV": {"r²SCAN+rVV10": -0.03}}, {"quantity": "saddle's energy from the gas", "definition": "The energy of the saddle less that of the reactants apart. It's negative where the saddle lies below the gas's level.", "eV": {"r²SCAN+rVV10": 2.09, "HSE06-D3(BJ)": 2.12, "rev-vdW-DF2": 2.06, "RPBE": 2.26}, "agreement": "The slab's 3 methods with dispersion agree on the sign, and span 0.06 eV, or 3% of r²SCAN+rVV10's value. RPBE, without dispersion, has the same sign as r²SCAN+rVV10.", "zero_point_term_to_add_eV": {"r²SCAN+rVV10": 0.02}}, {"quantity": "reverse barrier", "definition": "The energy of the saddle less that of the path's end.", "eV": {"r²SCAN+rVV10": 0.93, "HSE06-D3(BJ)": 1.02, "rev-vdW-DF2": 0.84, "RPBE": 0.86}, "agreement": "The slab's 3 methods with dispersion span 0.18 eV, or 19% of r²SCAN+rVV10's value.", "zero_point_term_to_add_eV": {"r²SCAN+rVV10": -0.11}}, {"quantity": "largest rise", "definition": "Each method's own largest rise from one state to a later one, between the reactants and the products, among the states that it calculated. In r²SCAN+rVV10 it's from the path's start to the saddle.", "eV": {"r²SCAN+rVV10": 2.12, "HSE06-D3(BJ)": 2.18, "rev-vdW-DF2": 2.09, "RPBE": 2.26}, "agreement": "The slab's 3 methods with dispersion span 0.09 eV, or 4% of r²SCAN+rVV10's value.", "zero_point_term_to_add_eV": {"r²SCAN+rVV10": -0.03}}, {"quantity": "adsorption energy", "definition": "The energy of the path's start less that of the reactants apart. It's negative where the gas binds, before it reacts. Only places near the reacting sites were searched.", "eV": {"r²SCAN+rVV10": -0.03, "HSE06-D3(BJ)": -0.06, "rev-vdW-DF2": -0.03, "RPBE": 0.03}, "agreement": "The slab's 3 methods with dispersion agree on the sign, and span 0.03 eV.", "zero_point_term_to_add_eV": {"r²SCAN+rVV10": 0.05}}, {"quantity": "reaction energy", "definition": "The energy of the path's end less that of the reactants apart. It's negative where the step releases energy. The product is the minimum in which this path ends, and may not be the lowest.", "eV": {"r²SCAN+rVV10": 1.16, "HSE06-D3(BJ)": 1.1, "rev-vdW-DF2": 1.22, "RPBE": 1.4}, "agreement": "The slab's 3 methods with dispersion agree on the sign, and span 0.12 eV, or 10% of r²SCAN+rVV10's value. RPBE, without dispersion, has the same sign as r²SCAN+rVV10.", "zero_point_term_to_add_eV": {"r²SCAN+rVV10": 0.12}}, {"quantity": "reaction energy to the lowest product found", "definition": "The same equation's energy, to the lowest product of a separate search over sites and conformers, which was built by rule and relaxed by DFT. No path to that product was calculated. This case's series take this value. Its route or site, before it relaxed: H goes to a surface As atom and H to the other. In it As4 is bonded to H76, As11 and As10; As6 is bonded to H75, As12 and As14; H75 is bonded to As6; H76 is bonded to As4.", "eV": {"r²SCAN+rVV10": -0.09, "HSE06-D3(BJ)": -0.16, "rev-vdW-DF2": 0.09, "RPBE": 0.25}, "agreement": "The slab's 3 methods with dispersion disagree on the sign, and span 0.25 eV. RPBE, without dispersion, has the opposite sign to r²SCAN+rVV10."}], "rate_constants": {"about": "log₁₀ of rates in s⁻¹ over one saddle at one site, by harmonic transition-state theory. Each takes its method's energies, and r²SCAN+rVV10's quantum vibrations of the atoms that the zero-point terms cover, with those under 50 cm⁻¹ raised to that. The spread is that of the methods with dispersion. It isn't the whole error, since tunnelling, other paths, anharmonic motion and the other atoms' entropy are left out. None is given where a barrier is too low for the theory, or from a molecule that the method binds by under 3kT. They haven't been checked against measurements, and aren't rates of growth or etching.", "tables": [{"of": "From the gas over the saddle. It's for a free site and an ideal gas at 1 Torr, and holds while adsorbed molecules mostly desorb again. None is given where they would mostly fill the site.", "rates": [{"celsius": 400, "log10_per_second": {"r²SCAN+rVV10": -11.3, "HSE06-D3(BJ)": -11.6, "rev-vdW-DF2": -11.1, "RPBE": -12.6}, "spread_in_decades": 0.5}, {"celsius": 550, "log10_per_second": {"r²SCAN+rVV10": -8.5, "HSE06-D3(BJ)": -8.7, "rev-vdW-DF2": -8.3, "RPBE": -9.5}, "spread_in_decades": 0.4}, {"celsius": 700, "log10_per_second": {"r²SCAN+rVV10": -6.5, "HSE06-D3(BJ)": -6.7, "rev-vdW-DF2": -6.4, "RPBE": -7.4}, "spread_in_decades": 0.3}]}, {"of": "Backwards from the path's end over the saddle.", "rates": [{"celsius": 400, "log10_per_second": {"r²SCAN+rVV10": 6.8, "HSE06-D3(BJ)": 6.1, "rev-vdW-DF2": 7.4, "RPBE": 7.3}, "spread_in_decades": 1.3}, {"celsius": 550, "log10_per_second": {"r²SCAN+rVV10": 7.9, "HSE06-D3(BJ)": 7.4, "rev-vdW-DF2": 8.5, "RPBE": 8.4}, "spread_in_decades": 1.1}, {"celsius": 700, "log10_per_second": {"r²SCAN+rVV10": 8.7, "HSE06-D3(BJ)": 8.3, "rev-vdW-DF2": 9.2, "RPBE": 9.1}, "spread_in_decades": 0.9}]}]}, "states": {"about": "All of these are r²SCAN+rVV10's, unless a key names another method. An atom's number is its place in the cell, and a bonded neighbour is any atom within about 1.3 times the sum of the covalent radii, which at a saddle can be a mere contact. Energies count from the surface before the step, with any arriving gas far away. An imaginary wavenumber is from DFT's curvature along a direction that the optimiser's model gave, so its size is a lower limit. Stiff vibrations are the harmonic ones above 1300 cm⁻¹, of the atoms around the reacting bonds alone. Bader's charges are left out where their basins were doubtful, and on a slab with covalent bonds between like atoms, where their signs can mislead. Löwdin's are on another scale, and are too positive by the electrons that their orbitals miss, as their mean shows. A slab's gap and edges are those of the whole thin slab at its k-points, surface states and underside included, so they aren't the material's own. Those points omit Γ, so they can overstate even the slab's gap, and serve only to compare states. Where a molecule has no bound empty level, its LUMO is a state of its box. The dipole is the whole cell's, and is positive where its positive end is on top.", "in_order": [{"state": "the surface before the step", "is": "a minimum", "lengths_Å": {"As4–As6": 2.57}, "bonded_neighbours_Å": {"As4": "As10 2.50, As11 2.50, As6 2.57", "As6": "As12 2.50, As14 2.50, As4 2.57"}, "loewdin_charges_e": {"As4": 0.08, "As6": 0.08, "mean of all atoms": 0.03}, "gap_eV": {"r²SCAN+rVV10": 1.23, "HSE06-D3(BJ)": 1.66}, "band_edges_from_the_vacuum_eV": {"r²SCAN+rVV10": {"highest_filled": -5.29, "lowest_empty": -4.06}, "HSE06-D3(BJ)": {"highest_filled": -5.51, "lowest_empty": -3.84}}, "dipole_e_Å": -0.42}, {"state": "the arriving gas", "is": "a molecule of H₂", "lengths_Å": {"H75–H76": 0.74}, "stiff_vibrations_per_cm": [4431], "bonded_neighbours_Å": {"H75": "H76 0.74", "H76": "H75 0.74"}, "loewdin_charges_e": {"H75": 0.04, "H76": 0.04, "mean of all atoms": 0.04}, "homo_lumo_gap_eV": {"r²SCAN+rVV10": 10.91, "HSE06-D3(BJ)": 11.48}}, {"state": "the path's start", "is": "a minimum", "energy_eV": -0.03, "lengths_Å": {"H75–As6": 3.44, "H76–As4": 3.61, "H75–H76": 0.74, "As4–As6": 2.57}, "stiff_vibrations_per_cm": [4398], "bonded_neighbours_Å": {"As4": "As11 2.50, As10 2.50, As6 2.57", "As6": "As14 2.50, As12 2.50, As4 2.57", "H75": "H76 0.74", "H76": "H75 0.74"}, "loewdin_charges_e": {"As4": 0.08, "As6": 0.08, "H75": 0.04, "H76": 0.04, "mean of all atoms": 0.03}, "gap_eV": {"r²SCAN+rVV10": 1.24, "HSE06-D3(BJ)": 1.68}, "dipole_e_Å": -0.4}, {"state": "the saddle", "is": "a saddle", "energy_eV": 2.09, "lengths_Å": {"H75–As6": 1.63, "H76–As4": 1.77, "H75–H76": 1.36, "As4–As6": 2.5}, "angles_deg": {"H76–H75–As6": 102, "As4–As6–H75": 74, "H75–H76–As4": 111, "As6–As4–H76": 64}, "imaginary_wavenumber_per_cm": 1221, "stiff_vibrations_per_cm": [1642], "bonded_neighbours_Å": {"As4": "H76 1.77, As10 2.48, As6 2.50, As11 2.78", "As6": "H75 1.63, As12 2.48, As4 2.50, As14 2.57", "H75": "As6 1.63", "H76": "As4 1.77"}, "loewdin_charges_e": {"As4": 0.15, "As6": 0.21, "H75": 0.07, "H76": -0.07, "mean of all atoms": 0.03}, "gap_eV": {"r²SCAN+rVV10": 0.88, "HSE06-D3(BJ)": 1.28}, "dipole_e_Å": -0.3}, {"state": "the path's end", "is": "a minimum", "energy_eV": 1.16, "lengths_Å": {"H75–As6": 1.51, "H76–As4": 1.56, "H75–H76": 2.91, "As4–As6": 2.5}, "stiff_vibrations_per_cm": [1938, 2170], "bonded_neighbours_Å": {"As4": "H76 1.56, As10 2.50, As6 2.50", "As6": "H75 1.51, As12 2.47, As4 2.50, As14 2.51", "H75": "As6 1.51", "H76": "As4 1.56"}, "loewdin_charges_e": {"As4": 0.19, "As6": 0.31, "H75": 0.06, "H76": -0.02, "mean of all atoms": 0.03}, "gap_eV": {"r²SCAN+rVV10": 0.81, "HSE06-D3(BJ)": 1.26}, "dipole_e_Å": -0.2, "other_bonds_since_the_reactants": "As4–As11 parted"}]}, "structures": {"about": "Positions in Å of the reacting groups and the atoms that hold them, with the vacuum along +z. The slab is periodic in its plane, so two bonded atoms may be printed a cell apart. The minima and saddles are r²SCAN+rVV10's.", "the path's start": "As4 6.20 6.20 16.72; As6 8.01 8.02 16.73; As10 7.18 4.41 15.28; As11 4.41 7.18 15.27; As12 9.81 7.06 15.28; As14 7.06 9.81 15.27; H75 8.57 6.25 19.62; H76 8.18 5.62 19.68", "the saddle": "As4 6.44 6.03 16.96; As6 8.02 7.93 16.58; As10 7.24 4.33 15.34; As11 4.42 7.12 15.38; As12 9.89 6.99 15.24; As14 7.01 9.91 15.29; H75 8.51 7.21 17.95; H76 7.97 5.96 17.84", "the path's end": "As4 6.83 6.04 17.26; As6 8.14 7.99 16.40; As10 7.32 4.37 15.46; As11 4.36 7.08 15.49; As12 10.05 6.97 15.21; As14 6.96 9.86 15.23; H75 8.68 8.52 17.72; H76 8.20 5.66 17.90"}, "notes_on_the_results": {"doubts": ["By the path's end, As4–As11 parted too. The equation doesn't show that, and the energies include it."]}, "run_times": ["relaxations with the learned potential PET-MAD and D3(BJ) (74 atoms): 26 s on 8 vCPUs (AMD EPYC).", "search for the step's paths with the learned potential PET-MAD and D3(BJ) (76 atoms): 338 s on 16 vCPUs (Intel Xeon).", "r²SCAN+rVV10 relaxation in our DFT code, with the learned potential PET-MAD choosing the steps, 8 runs (74 to 76 atoms): 61 to 178 s each on 16 vCPUs (AMD EPYC, Intel Xeon).", "r²SCAN+rVV10 single point in our DFT code, with a search for lower electronic states, 11 runs (74 to 76 atoms): 113 to 614 s each on 16 vCPUs (AMD EPYC, AMD EPYC 9755, Intel Xeon, Intel Xeon 6975P-C).", "r²SCAN+rVV10 relaxation of a molecule in our DFT code, with the learned potential PET-MAD choosing the steps (2 atoms): 15 s on 8 vCPUs (AMD EPYC).", "r²SCAN+rVV10 single point of a molecule in our DFT code, with a search for lower electronic states (2 atoms): 18 s on 8 vCPUs (AMD EPYC).", "r²SCAN+rVV10 search for saddles and their ends in our DFT code, with the learned potential PET-MAD choosing the steps (76 atoms): 1,497 s on 16 vCPUs (Intel Xeon).", "search for the lowest product with the learned potential PET-MAD and D3(BJ) (76 atoms): 107 s on 16 vCPUs (Intel Xeon).", "rev-vdW-DF2 single point in our DFT code, with a search for lower electronic states, 2 runs (74 to 76 atoms): 110 to 330 s each on 16 vCPUs (AMD EPYC 9755, Intel Xeon).", "RPBE single point in our DFT code, with a search for lower electronic states, 2 runs (74 to 76 atoms): 81 to 156 s each on 16 vCPUs (AMD EPYC, Intel Xeon).", "HSE06-D3(BJ) single point in our DFT code, with a search for lower electronic states (76 atoms): 25 s on one H100.", "ωB97M-V single point in our DFT code, with a search for lower electronic states (76 atoms): 60 s on one H100.", "rev-vdW-DF2 single point of a molecule in our DFT code, with a search for lower electronic states (2 atoms): 9 s on 8 vCPUs (AMD EPYC).", "RPBE single point of a molecule in our DFT code, with a search for lower electronic states (2 atoms): 6 s on 8 vCPUs (AMD EPYC).", "HSE06-D3(BJ) single point of a molecule in our DFT code, with a search for lower electronic states (2 atoms): 9 s on 8 vCPUs (AMD EPYC).", "HSE06-D3(BJ) single point in our DFT code, with a search for lower electronic states (74 atoms): 681 s on 16 vCPUs (AMD EPYC).", "rev-vdW-DF2 single points on 3 structures in our DFT code, with a search for lower electronic states (76 atoms): 442 s on 16 vCPUs (AMD EPYC).", "RPBE single points on 3 structures in our DFT code, with a search for lower electronic states (76 atoms): 564 s on 16 vCPUs (Intel Xeon).", "HSE06-D3(BJ) single points on 3 structures in our DFT code, with a search for lower electronic states (76 atoms): 4,027 s on 16 vCPUs (Intel Xeon).", "r²SCAN+rVV10 force constants by finite differences in our DFT code, 4 runs (74 to 76 atoms): 542 to 1,529 s each on 16 vCPUs (AMD EPYC, AMD EPYC 9755).", "r²SCAN+rVV10 force constants by finite differences in our DFT code (2 atoms): 22 s on 8 vCPUs (AMD EPYC)."]}